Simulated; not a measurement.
{"material": "amorphous Hf₃₆Ta₃₃Si₃₁ oxide", "family": "amorphous high-κ oxides", "design": {"base": "Ta", "second": "Si", "second_percent": 31, "third": "Hf", "third_percent": 36, "fourth": null, "fourth_percent": 0, "nitrogen": 0}, "nominal_atomic_percent": {"Hf": 11.37, "O": 68.4, "Si": 9.79, "Ta": 10.43}, "method": "One cell of this glass, which learned potentials quenched from the melt and DFT then relaxed. One cell's values scatter about the glass's. Springs kept the hot anions from pairing. So fast a quench leaves more disorder than a real glass has, and the composition may really crystallise or unmix. VASP then calculated the cells in r²SCAN+rVV10 at one k-point, without spin. A cell counts as relaxed if no force is over 0.15 eV/Å. A learned potential proposes how the ions follow a strain or a field, and directions in which it slides are pinned. That can leave one cell's modulus a fifth too high. The moduli are Voigt's averages, an upper bound. Neighbours are counted within 1.32 times the cation's usual distance to its three nearest anions, and their means are over the cations. The mean bond length averages each kind of bond's median. The formation energy is from the elements' crystals and molecules, whose runs had their own cutoff and k-meshes, with no correction. The electrons' responses are plain r²SCAN's. The spectrum is of independent electrons on a finer mesh, with the empty bands raised by HSE06's shift. Tauc's line is fitted where α is 30,000 to 200,000 per cm, and no gap is given where it ends well below the cells' lowest transitions. The index is at 633 nm, from ε∞ in a finite field, with that spectrum's dispersion.", "check_against_measurements": {"summary": "Against measurements on dense films and bulk glasses of oxides and oxynitrides, this method's mean error, and its root-mean-square error in a change, were: density 1% low and 5% (45 cases); Young's modulus 18% low and 21% (29 cases); index 1% high and 3% (34 cases); dielectric constant κ 3% low and 37% (76 cases); Tauc gap 13% low and 23% (31 cases, and 1 with no value). Over amorphous materials of all sorts, they were 1% high and 2% for 50 bond lengths, and 1% high and 13% for 53 coordination numbers. No formation energy or thermal conductivity was compared.", "properties": {"density": {"bar": "met", "least_change_taken_as_resolved": "12%"}, "Young's modulus": {"bar": "missed, with an error in a change of 21% (23% among films), against a bar of 11% and 64% for predicting no change", "least_change_taken_as_resolved": "26%"}, "refractive index": {"bar": "missed, with an error in a change of 4.1% among films, against a bar of 3.5% and 19% for predicting no change", "least_change_taken_as_resolved": "7%"}, "dielectric constant κ": {"bar": "missed, with an error in a change of 37% (45% among films), against a bar of 15% and 90% for predicting no change", "least_change_taken_as_resolved": "57%"}, "Tauc gap": {"bar": "missed, with an error in a change of 23%, against a bar of 9% and 39% for predicting no change", "least_change_taken_as_resolved": "26%"}, "mean bond length": {"bar": "missed, with an error in a change of 2.7% among films, against a bar of 2% and 22% for predicting no change", "least_change_taken_as_resolved": "4%"}, "mean coordination number": {"bar": "missed, with an error in a change of 13% (15% among films), against a bar of 10% and 69% for predicting no change", "least_change_taken_as_resolved": "17%"}}}, "atoms_in_the_cell": {"Hf": 11, "O": 67, "Si": 10, "Ta": 10}, "density_g_per_cm3": 6.452, "youngs_modulus_gpa": 87.243, "mean_coordination": 5.194, "mean_bond_length_angstrom": 1.926, "formation_energy_ev_per_atom": -3.208, "static_dielectric_constant": 11.078, "refractive_index": 1.899, "tauc_gap_ev": 4.937, "bulk_modulus_gpa": 68.576, "shear_modulus_gpa": 33.869, "electronic_dielectric_constant": 3.501, "hse06_gap_between_levels_at_gamma_ev": 4.787, "failures": [], "structure_from_the_learned_potential": {"cubic_cell_side_angstrom": 11.118, "positions_angstrom": {"Hf": [[3.131, 0.689, 4.779], [1.549, 10.205, 10.343], [6.271, 1.99, 3.825], [10.018, 8.096, 10.356], [6.446, 9.905, 3.41], [7.873, 1.519, 1.166], [4.543, 2.893, 8.423], [9.826, 4.311, 10.53], [8.871, 9.905, 6.971], [8.337, 3.845, 7.151], [9.854, 10.15, 1.935]], "O": [[1.504, 10.814, 8.53], [4.445, 8.182, 6.437], [7.253, 8.54, 7.475], [9.067, 9.631, 9.141], [2.71, 2.64, 8.991], [4.229, 2.486, 4.678], [5.93, 2.238, 1.569], [7.79, 4.982, 10.886], [5.521, 5.83, 5.345], [8.378, 10.638, 0.474], [10.635, 9.263, 3.546], [10.158, 4.865, 1.602], [8.238, 9.056, 2.679], [9.375, 2.724, 0.596], [2.233, 6.163, 9.989], [10.193, 3.296, 6.475], [3.394, 5.23, 3.424], [4.467, 0.64, 0.027], [10.364, 6.186, 9.6], [2.341, 0.789, 2.997], [8.217, 2.894, 2.91], [5.183, 0.266, 4.163], [7.989, 7.767, 10.825], [4.946, 1.174, 7.402], [4.311, 4.137, 6.911], [11.097, 6.142, 6.619], [3.619, 8.301, 9.141], [9.834, 8.386, 6.138], [5.855, 9.799, 10.189], [0.662, 8.219, 9.253], [1.075, 4.461, 8.012], [7.058, 6.19, 2.256], [2.753, 7.523, 4.285], [7.223, 1.263, 10.308], [2.128, 4.157, 5.434], [7.476, 7.214, 5.022], [9.514, 6.608, 3.525], [1.652, 0.637, 0.405], [3.316, 9.385, 0.126], [2.924, 7.08, 1.548], [0.8, 2.621, 2.018], [10.376, 7.398, 1.111], [5.013, 3.141, 10.356], [7.716, 5.719, 7.509], [5.169, 8.541, 4.062], [10.737, 4.003, 4.048], [0.565, 3.616, 10.368], [2.429, 6.854, 7.382], [5.816, 4.05, 3.793], [9.192, 3.661, 8.868], [9.891, 0.952, 2.319], [7.42, 0.166, 7.863], [7.995, 9.854, 5.085], [10.463, 11.071, 6.938], [8.168, 4.529, 5.15], [7.332, 0.532, 2.855], [7.1, 1.722, 5.67], [5.121, 6.555, 10.968], [3.306, 2.566, 1.265], [6.746, 2.816, 7.896], [5.132, 6.513, 8.084], [3.049, 9.906, 5.143], [0.918, 6.251, 2.939], [10.957, 9.726, 0.205], [0.329, 1.926, 8.316], [1.731, 1.039, 6.183], [5.5, 9.782, 1.622]], "Si": [[2.51, 6.519, 3.039], [1.18, 3.113, 8.985], [6.534, 1.362, 7.142], [0.742, 0.636, 7.409], [2.021, 1.634, 1.646], [10.552, 6.306, 2.294], [4.687, 2.21, 0.501], [3.858, 7.472, 7.783], [4.781, 10.204, 0.28], [3.833, 8.547, 4.923]], "Ta": [[9.194, 8.369, 4.379], [4.073, 4.332, 5.033], [3.404, 7.283, 10.833], [6.56, 6.985, 6.846], [7.059, 5.501, 4.105], [0.849, 6.41, 8.364], [0.308, 4.446, 5.782], [7.513, 10.623, 9.865], [10.127, 3.018, 2.503], [6.958, 6.418, 0.407]]}}, "structure_relaxed_by_dft": {"cubic_cell_side_angstrom": 10.967, "positions_angstrom": {"Hf": [[3.129, 0.754, 4.669], [1.666, 9.997, 9.999], [6.271, 2.021, 3.778], [9.912, 8.013, 10.185], [6.402, 9.746, 3.457], [7.795, 1.308, 1.132], [4.518, 2.872, 8.312], [9.618, 4.237, 10.377], [8.848, 9.813, 6.926], [8.153, 3.626, 6.979], [9.874, 9.878, 1.896]], "O": [[1.616, 10.649, 8.185], [4.343, 8.216, 6.37], [7.225, 8.382, 7.599], [9.15, 9.559, 8.987], [2.712, 2.603, 8.959], [4.239, 2.509, 4.511], [5.887, 2.146, 1.584], [7.702, 5.135, 10.739], [5.438, 5.874, 5.262], [8.403, 10.328, 0.471], [10.623, 9.005, 3.536], [9.948, 4.755, 1.588], [8.204, 8.914, 2.716], [9.172, 2.622, 0.543], [2.184, 6.072, 9.759], [10.015, 3.037, 6.367], [3.367, 5.207, 3.3], [4.421, 0.633, 10.96], [10.197, 6.108, 9.475], [2.413, 0.74, 2.843], [8.128, 2.789, 2.924], [5.197, 0.267, 4.258], [7.799, 7.968, 10.521], [4.809, 1.136, 7.213], [4.353, 4.124, 6.809], [10.829, 5.92, 6.476], [3.256, 8.412, 9.033], [9.795, 8.257, 6.158], [5.637, 9.49, 10.004], [0.607, 8.124, 8.982], [1.076, 4.338, 7.864], [6.917, 6.319, 2.235], [2.603, 7.434, 4.263], [7.024, 0.927, 10.222], [2.157, 4.155, 5.325], [7.375, 7.22, 5.095], [9.237, 6.427, 3.552], [1.691, 0.613, 0.219], [3.279, 9.24, 0.263], [2.699, 7.006, 1.501], [0.803, 2.531, 1.885], [10.025, 7.315, 1.16], [5.066, 3.157, 10.221], [7.4, 5.496, 7.45], [4.999, 8.424, 3.937], [10.644, 3.822, 3.989], [0.55, 3.643, 10.282], [2.306, 6.839, 7.171], [5.834, 4.097, 3.735], [9.05, 3.618, 8.692], [9.803, 0.838, 2.276], [7.269, 0.032, 7.769], [7.943, 9.736, 5.082], [10.363, 0.05, 6.701], [8.125, 4.528, 5.109], [7.287, 0.487, 2.895], [7.104, 1.837, 5.71], [5.014, 6.521, 10.884], [3.281, 2.593, 1.174], [6.649, 2.635, 7.978], [4.892, 6.614, 8.125], [2.895, 9.841, 5.06], [0.791, 6.143, 2.946], [0.059, 9.462, 0.196], [0.333, 1.847, 8.316], [1.7, 1.294, 6.013], [5.572, 9.711, 1.599]], "Si": [[2.378, 6.438, 3.009], [1.183, 3.06, 8.94], [6.418, 1.262, 7.095], [0.776, 0.713, 7.228], [2.043, 1.579, 1.491], [10.283, 6.181, 2.3], [4.682, 2.199, 0.476], [3.644, 7.564, 7.691], [4.734, 10.056, 0.299], [3.692, 8.485, 4.844]], "Ta": [[9.13, 8.243, 4.405], [4.068, 4.351, 4.92], [3.292, 7.202, 10.701], [6.389, 6.905, 6.889], [7.052, 5.566, 4.067], [0.773, 6.301, 8.18], [0.314, 4.218, 5.754], [7.401, 10.153, 9.738], [10.006, 2.891, 2.45], [6.855, 6.567, 0.397]]}}, "run_times": ["melt and quench on the learned potential PET-MAD-S 1.6 (with VASP's single points, to correct its pressure), 6 runs (98 to 102 atoms): 6,591 to 7,870 s each on 4 vCPUs (AMD EPYC).", "r²SCAN+rVV10 relaxation in VASP, 6 runs (98 to 102 atoms): 286 to 1,588 s each on 16 vCPUs (AMD EPYC, Intel Xeon).", "r²SCAN response to a field in VASP, 4 runs (98 atoms): 1,464 to 3,161 s each on 16 vCPUs (AMD EPYC, Intel Xeon).", "r²SCAN+rVV10 force constants in VASP, 4 runs (98 atoms): 541 to 986 s each on 16 vCPUs (AMD EPYC).", "r²SCAN+rVV10 elastic constants in VASP, 6 runs (98 to 102 atoms): 889 to 1,828 s each on 16 vCPUs (AMD EPYC).", "HSE06 levels in VASP, 4 runs (98 atoms): 165 to 360 s each on 16 vCPUs (AMD EPYC).", "r²SCAN optical spectrum in VASP, 4 runs (98 atoms): 536 to 807 s each on 16 vCPUs (AMD EPYC, Intel Xeon)."]}